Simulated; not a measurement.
{"formula": "Cu2CdSiSe2S2", "space_group": "Fmm2", "property": "spin–orbit splittings at the band edges", "method": {"name": "r²SCAN with spin–orbit coupling", "program": "dft", "known_error": "In our tests on 11 semiconductors with no atom heavier than tellurium, r²SCAN's split-off energies were typically 5% under the measured ones (in Carrier and Wei, arXiv:cond-mat/0403409), while its gaps are usually too narrow, and its spin splittings have had only one test against measurement (Sakano et al., arXiv:1205.3005)."}, "notes": ["The bands, and so the gap, were made self-consistent with spin–orbit coupling, with no atom moved.", "The remaining notes are on the crystal's structure and ground state.", "r²SCAN puts Cu's and Ag's filled d levels too high, so such a compound's gap is typically 0.6 to 1.1 eV too narrow, and can close."], "caution": "Some of these results are doubtful; see the notes after them.", "structure": {"cell": {"a": 7.89, "b": 7.926, "c": 10.578}, "sites": [["Cu", "8b", 0.25, 0.25, 0], ["Cd", "4a", 0, 0, 0.2286], ["Si", "4a", 0, 0, 0.7305], ["Se", "8c", 0, 0.2241, 0.8669], ["S", "8d", 0.2169, 0, 0.6061]], "relaxed_in": "r²SCAN", "starting_structure": "a calculated one from the Open Quantum Materials Database"}, "values": {"r²SCAN_gap_without_the_coupling_eV": 1.1, "r²SCAN_gap_with_the_coupling_eV": 1.09, "valence_top_at": "Γ", "conduction_bottom_at": "Γ", "valence_spin_splitting_meV": 0, "valence_spin_splitting_coefficient_α_eV_Å": 0.08, "conduction_spin_splitting_meV": 0, "conduction_spin_splitting_coefficient_α_eV_Å": 0.23}, "ground_state": {"method": "r²SCAN", "program": "dft", "energy_above_hull_meV_per_atom": 15, "magnetic_order": "none"}, "notes_on_the_results": {"notes": ["r²SCAN's gap with the coupling, 1.09 eV, is well under HSE06's with spin–orbit coupling, 1.89, which can make the spin splittings many times too large.", "Without the coupling, the valence edge at Γ has three levels within 121 meV. With it, the second pair of levels there lies 23 meV lower than the first, and the third 133 meV lower. The closest fit to one threefold level has a split-off energy of 37 meV. That doesn't count as a value, since unrelated levels can fit so small an energy by chance.", "Without the coupling, the conduction edge isn't a threefold level that lies clear of the other bands, so it gets no split-off energy.", "Spins at the valence edge: the band's two branches lie within 1 meV of each other. Near Γ they part by 2αk, with a linear coefficient α of 0.08 eV Å across [0 0 1] and next to nothing along it. The spins circle round the point at right angles to k, in Rashba's pattern. Their component along any one axis makes up at most 59% of their squared length, with each direction of k weighted by its splitting squared. Rashba's pattern makes up 99% of the spins' squared length, with the same weights.", "Spins at the conduction edge: the band's two branches lie within 1 meV of each other. Near Γ they part by 2αk, with a linear coefficient α of 0.23 eV Å along [0 1 0], 0.10 along [1 0 0], and next to nothing at right angles to both. The spins circle round the point at right angles to k, in Rashba's pattern. Their component along any one axis makes up at most 83% of their squared length, with each direction of k weighted by its splitting squared. Rashba's pattern makes up 88% of the spins' squared length, with the same weights."]}, "run_times": {"this_property": ["r²SCAN+SOC single point with band energies (8 atoms, 4×4×4 k-mesh, with a search for the band edges over many further k-points): 24 s on 16 vCPUs (AMD EPYC)."]}}